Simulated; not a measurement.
{"formula": "La2Si2O7", "space_group": "P-1", "property": "Bader charges", "method": {"name": "r²SCAN, with Bader's analysis of the density", "program": "our DFT code", "known_error": "In our tests on over 100 crystals, our DFT code's and VASP's mean charges of an element differed by 0.01 e in the median, and by about 0.3 e at most, in perchlorates, where our DFT code's match a calculation with all the electrons."}, "notes": ["Sites are numbered by element in the order of the structure's list, and are given only where an element's atoms differ by 0.05 e or more.", "A Bader charge is not an oxidation state: in a salt it's usually smaller, and in an alloy it also counts how the atoms share the space.", "Our own script averages the atoms' charges, and gives any maximum of the density on a bond between two like atoms of a non-metal or metalloid to those atoms.", "The remaining notes are on the crystal's structure and ground state.", "The gap in r²SCAN is typically 20 to 30% too narrow, by our tests."], "values": {"mean_charges_e": {"La": 2.27, "Si": 3.31, "O": -1.59}, "charges_of_unlike_sites_e": {"O1": -1.57, "O2": -1.58, "O3": -1.59, "O4": -1.58, "O5": -1.7, "O6": -1.58, "O7": -1.58, "O8": -1.69, "O9": -1.57, "O10": -1.56, "O11": -1.57, "O12": -1.56, "O13": -1.58, "O14": -1.57}, "mean_basin_volumes_Å3": {"La": 18.2, "Si": 2.8, "O": 14.8}}, "structure": {"cell": {"a": 6.821, "b": 6.875, "c": 12.517, "alpha": 82.84, "beta": 88.3, "gamma": 88.88}, "sites": [["La", "2i", 0.0809, 0.3337, 0.1558], ["La", "2i", 0.2377, 0.7152, 0.3518], ["La", "2i", 0.3226, 0.2631, 0.8615], ["La", "2i", 0.3693, 0.8672, 0.6394], ["Si", "2i", 0.1625, 0.8141, 0.0885], ["Si", "2i", 0.1634, 0.1942, 0.4118], ["Si", "2i", 0.2268, 0.3956, 0.6068], ["Si", "2i", 0.4301, 0.7844, 0.8962], ["O", "2i", 0.0037, 0.3266, 0.9517], ["O", "2i", 0.0183, 0.8663, 0.6546], ["O", "2i", 0.0608, 0.9815, 0.15], ["O", "2i", 0.0766, 0.4155, 0.7086], ["O", "2i", 0.0926, 0.2833, 0.5242], ["O", "2i", 0.2937, 0.6384, 0.8385], ["O", "2i", 0.2974, 0.3521, 0.3363], ["O", "2i", 0.2995, 0.9035, 0.9827], ["O", "2i", 0.3035, 0.5971, 0.5423], ["O", "2i", 0.3086, 0.6699, 0.1656], ["O", "2i", 0.3072, 0.0053, 0.447], ["O", "2i", 0.3804, 0.3151, 0.045], ["O", "2i", 0.4026, 0.2505, 0.6531], ["O", "2i", 0.4885, 0.9622, 0.804]], "relaxed_in": "r²SCAN", "starting_structure": "a measured one from the Crystallography Open Database"}, "ground_state": {"method": "r²SCAN", "program": "our DFT code", "energy_above_hull_meV_per_atom": 0, "magnetic_order": "none"}, "run_times": {"this_property": ["Our DFT code, r²SCAN single point with Bader charges (44 atoms, 72 k-points): 53 s on 16 vCPUs (AMD EPYC)."]}}